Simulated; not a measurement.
{"series": "Trapped holes in amorphous InGaZnO₄ of low density (5.53 g/cm³)", "what_changes": "the site", "about": "These values are gathered from the members' own records, and the series may have further members that aren't given here. A pair of members is compared in the methods that have both. The methods disagree on it if two put it in opposite orders, each by more than any stated margin, and it's otherwise too close to tell if one is within that margin. Signs are counted likewise. A percentage is null where the mean size is within the margin. Agreement between methods doesn't show that they're right.", "quantities": [{"quantity": "the level (+2/0) from the conduction edge, in eV", "methods_and_checks": ["Plane-wave PAW DFT in our DFT code, in periodic amorphous cells of about 72 metal atoms that a learned potential quenched and r²SCAN relaxed. r²SCAN found the structures, and the hybrids are single points there. DD-PBE0 has 1/ε∞ of exact exchange, and HISS is a double range-separated hybrid. Each site is an O that was chosen for having the largest share of its cell's highest filled level in r²SCAN. \"HSE06, relaxed\" is no single point, but has each structure converged again in HSE06. At each charge DFT relaxed starting structures about the site. Where a first round of those gave a form of the wanted sort, with an even number of electrons, a learned potential proposed more. The lowest form of that sort was taken, which needn't be the lowest in the cell. Where hops were searched, it then settled, step by step, into any lower minimum that it reaches with its charge kept, either over less than 0.2 eV or, if that minimum is no hop away, by a way no higher than its lowest hop. The film wasn't annealed about it. No atom comes or goes, and charge 0 is the perfect film. At +2 two O are bonded, as a peroxide. The first starts lay within about 3.5 Å of the chosen O, and were followed wherever they relaxed to. At +1 one hole is trapped, within 4.2 Å of the chosen O, and may lie on other atoms. A single hole counts as trapped if two atoms have at least 0.45 of its spin in r²SCAN, by Hirshfeld's moments. r²SCAN tends to spread a hole, and to distort the film too little about it. It may find none where a hybrid would, and the hybrids' single points may bind one too weakly. That, or a missed form, would make the correlation energy U too low. So a hole was also relaxed in HSE06 directly, with the metals pushed back from one O near the defect, and the spin set there. It began from r²SCAN's lowest minimum, or from the form with no hole, and r²SCAN's starts may include its result. In \"HSE06, relaxed\", levels and comparisons between sites take the lower of the two forms, unless that hole went over 4.2 Å away. Where it's over 0.1 eV the lower, those comparisons leave out the other methods' values that involve this charge, as a film's means always do. They leave out those values in every method where HSE06's hole didn't stay at the defect, and r²SCAN's lies over 0.2 eV above one that spread or went elsewhere. A formation energy has the Fermi level at the same method's conduction edge and has Kumagai and Oba's correction for a charge's images. A level (q/q′) is the Fermi level at which those charges' lowest forms tie. Unless they say otherwise, levels are counted from the same method's conduction edge in the perfect cell, with its atoms at rest, so a positive one is in the band. The valence edge is that cell's highest filled level, and a level under it means that the holes would rather be in the band. Two charges' forms may lie at different places, and what is calculated from both then includes the energy of that move. A site that has no such form, as one that traps nothing, has no value. At 30 sites of ten such defects in three compositions, r²SCAN's search was repeated with up to twice the starts and other random shakes. Of their 55 forms, 51 kept their energy within 0.05 eV. The other four differed by 0.3 to 0.5 eV (20 to 35% of r²SCAN's mean gap), two each way, so a search can miss a lower form. In cells four times as large, relaxed again in r²SCAN at the lower cutoff and with no new search, 55 formation energies moved by 0.13 eV, and 39 levels by 0.12 (root mean squares; both about 9% of that gap). Those of charged added O, of two holes and of two trapped electrons moved by up to 0.5. One lone hole spread further there. At the same structures, 16 r²SCAN levels differed in VASP by 0.04 eV, and 47 formation energies by 0.08 (root mean squares; 3 and 6% of that gap). From each method's conduction edge, 27 two-electron levels of added O, and of N, F or Cl in an O's place, lay on average 0.60 eV higher in r²SCAN than in the RPA with G₀W₀'s edge, and 0.42 higher in HSE06 (20 and 14% of G₀W₀'s gap). DD-PBE0's and HISS's differed from the RPA's by 2 and 4% of it (root mean squares). No energy or level of this defect in an amorphous film was compared with a measurement, so those and their trends with composition are unchecked. We found no sound measured energy of a peroxide of In, Ga or Zn. In crystals, the enthalpies of making Li₂O₂, SrO₂ and BaO₂ from their metals' oxides and O₂ were compared with measured ones, at 298 K and with r²SCAN's harmonic modes. HSE06's were too high by 0.29 eV for each added O (a root mean square; 49% of their size), which misses our bar of 0.2 eV, DD-PBE0's by 49%, HISS's by 41% and r²SCAN's by 27%. HSE06's changes between metals were off by 17% of the measured changes, within our bar of 50%. In crystalline β-Ga₂O₃ a spin resonance is put down to a hole that traps itself on one O, though that is disputed. r²SCAN's search found none there, which is a miss. HSE06's direct relaxation was added after that, and so doesn't count, but traps one, with its level 0.14 eV (3% of the gap) over the valence edge. HSE06's gap of amorphous InGaZnO₄ is 21% under measured ones, and DD-PBE0's and HISS's are 8 to 9% over."], "members": [{"member": "cell 1, site 144", "r²SCAN": -1.76, "HSE06": -1.9, "DD-PBE0": -2.37, "HISS": -2.3, "HSE06, relaxed": -1.92}, {"member": "cell 2, site 98", "r²SCAN": -1.58, "HSE06": -1.84, "DD-PBE0": -2.35, "HISS": -2.4, "HSE06, relaxed": -1.86}, {"member": "cell 3, site 100", "r²SCAN": -1.51, "HSE06": -1.72, "DD-PBE0": -2.2, "HISS": -2.23, "HSE06, relaxed": -1.72}, {"member": "cell 4, site 155", "r²SCAN": -1.31, "HSE06": -1.53, "DD-PBE0": -2.03, "HISS": -2.08, "HSE06, relaxed": -1.56}, {"member": "cell 5, site 139", "note": "Its defect led to a lower form of the cell.", "r²SCAN": -1.08, "HSE06": -1.3, "DD-PBE0": -1.78, "HISS": -1.75, "HSE06, relaxed": -1.34}, {"member": "cell 6, site 103", "r²SCAN": -1.67, "HSE06": -1.88, "DD-PBE0": -2.38, "HISS": -2.43, "HSE06, relaxed": -1.91}, {"member": "cell 7, site 154", "r²SCAN": -1.79, "HSE06": -2.04, "DD-PBE0": -2.52, "HISS": -2.48, "HSE06, relaxed": -2.08}, {"member": "cell 8, site 97", "r²SCAN": -1.66, "HSE06": -1.79, "DD-PBE0": -2.28, "HISS": -2.23, "HSE06, relaxed": -1.81}], "agreement": {"margin": 0.05, "all methods": {"on_each_member's_sign": {"agree": 8, "disagree": 0}, "on_each_pair's_order": {"agree": 20, "disagree": 3, "too_close_to_tell": 5}}, "HSE06 against r²SCAN": {"on_each_member's_sign": {"agree": 8, "disagree": 0}, "on_each_pair's_order": {"agree": 23, "disagree": 0, "too_close_to_tell": 5}, "mean_difference": -0.205, "mean_absolute_difference_as_percent_of_the_mean_size": 13.3, "mean_absolute_difference_in_changes_between_members_as_percent_of_their_mean_size": 19.3}, "DD-PBE0 against r²SCAN": {"on_each_member's_sign": {"agree": 8, "disagree": 0}, "on_each_pair's_order": {"agree": 22, "disagree": 1, "too_close_to_tell": 5}, "mean_difference": -0.694, "mean_absolute_difference_as_percent_of_the_mean_size": 44.9, "mean_absolute_difference_in_changes_between_members_as_percent_of_their_mean_size": 22.8}, "HISS against r²SCAN": {"on_each_member's_sign": {"agree": 8, "disagree": 0}, "on_each_pair's_order": {"agree": 20, "disagree": 3, "too_close_to_tell": 5}, "mean_difference": -0.693, "mean_absolute_difference_as_percent_of_the_mean_size": 44.8, "mean_absolute_difference_in_changes_between_members_as_percent_of_their_mean_size": 41.9}, "HSE06, relaxed against r²SCAN": {"on_each_member's_sign": {"agree": 8, "disagree": 0}, "on_each_pair's_order": {"agree": 23, "disagree": 0, "too_close_to_tell": 5}, "mean_difference": -0.23, "mean_absolute_difference_as_percent_of_the_mean_size": 14.9, "mean_absolute_difference_in_changes_between_members_as_percent_of_their_mean_size": 22.4}}}, {"quantity": "the level (+2/+1) from the conduction edge, in eV", "methods_and_checks": ["Plane-wave PAW DFT in our DFT code, in periodic amorphous cells of about 72 metal atoms that a learned potential quenched and r²SCAN relaxed. r²SCAN found the structures, and the hybrids are single points there. DD-PBE0 has 1/ε∞ of exact exchange, and HISS is a double range-separated hybrid. Each site is an O that was chosen for having the largest share of its cell's highest filled level in r²SCAN. \"HSE06, relaxed\" is no single point, but has each structure converged again in HSE06. At each charge DFT relaxed starting structures about the site. Where a first round of those gave a form of the wanted sort, with an even number of electrons, a learned potential proposed more. The lowest form of that sort was taken, which needn't be the lowest in the cell. Where hops were searched, it then settled, step by step, into any lower minimum that it reaches with its charge kept, either over less than 0.2 eV or, if that minimum is no hop away, by a way no higher than its lowest hop. The film wasn't annealed about it. No atom comes or goes, and charge 0 is the perfect film. At +2 two O are bonded, as a peroxide. The first starts lay within about 3.5 Å of the chosen O, and were followed wherever they relaxed to. At +1 one hole is trapped, within 4.2 Å of the chosen O, and may lie on other atoms. A single hole counts as trapped if two atoms have at least 0.45 of its spin in r²SCAN, by Hirshfeld's moments. r²SCAN tends to spread a hole, and to distort the film too little about it. It may find none where a hybrid would, and the hybrids' single points may bind one too weakly. That, or a missed form, would make the correlation energy U too low. So a hole was also relaxed in HSE06 directly, with the metals pushed back from one O near the defect, and the spin set there. It began from r²SCAN's lowest minimum, or from the form with no hole, and r²SCAN's starts may include its result. In \"HSE06, relaxed\", levels and comparisons between sites take the lower of the two forms, unless that hole went over 4.2 Å away. Where it's over 0.1 eV the lower, those comparisons leave out the other methods' values that involve this charge, as a film's means always do. They leave out those values in every method where HSE06's hole didn't stay at the defect, and r²SCAN's lies over 0.2 eV above one that spread or went elsewhere. A formation energy has the Fermi level at the same method's conduction edge and has Kumagai and Oba's correction for a charge's images. A level (q/q′) is the Fermi level at which those charges' lowest forms tie. Unless they say otherwise, levels are counted from the same method's conduction edge in the perfect cell, with its atoms at rest, so a positive one is in the band. The valence edge is that cell's highest filled level, and a level under it means that the holes would rather be in the band. Two charges' forms may lie at different places, and what is calculated from both then includes the energy of that move. A site that has no such form, as one that traps nothing, has no value. At 30 sites of ten such defects in three compositions, r²SCAN's search was repeated with up to twice the starts and other random shakes. Of their 55 forms, 51 kept their energy within 0.05 eV. The other four differed by 0.3 to 0.5 eV (20 to 35% of r²SCAN's mean gap), two each way, so a search can miss a lower form. In cells four times as large, relaxed again in r²SCAN at the lower cutoff and with no new search, 55 formation energies moved by 0.13 eV, and 39 levels by 0.12 (root mean squares; both about 9% of that gap). Those of charged added O, of two holes and of two trapped electrons moved by up to 0.5. One lone hole spread further there. At the same structures, 16 r²SCAN levels differed in VASP by 0.04 eV, and 47 formation energies by 0.08 (root mean squares; 3 and 6% of that gap). From each method's conduction edge, 27 two-electron levels of added O, and of N, F or Cl in an O's place, lay on average 0.60 eV higher in r²SCAN than in the RPA with G₀W₀'s edge, and 0.42 higher in HSE06 (20 and 14% of G₀W₀'s gap). DD-PBE0's and HISS's differed from the RPA's by 2 and 4% of it (root mean squares). No energy or level of this defect in an amorphous film was compared with a measurement, so those and their trends with composition are unchecked. We found no sound measured energy of a peroxide of In, Ga or Zn. In crystals, the enthalpies of making Li₂O₂, SrO₂ and BaO₂ from their metals' oxides and O₂ were compared with measured ones, at 298 K and with r²SCAN's harmonic modes. HSE06's were too high by 0.29 eV for each added O (a root mean square; 49% of their size), which misses our bar of 0.2 eV, DD-PBE0's by 49%, HISS's by 41% and r²SCAN's by 27%. HSE06's changes between metals were off by 17% of the measured changes, within our bar of 50%. In crystalline β-Ga₂O₃ a spin resonance is put down to a hole that traps itself on one O, though that is disputed. r²SCAN's search found none there, which is a miss. HSE06's direct relaxation was added after that, and so doesn't count, but traps one, with its level 0.14 eV (3% of the gap) over the valence edge. HSE06's gap of amorphous InGaZnO₄ is 21% under measured ones, and DD-PBE0's and HISS's are 8 to 9% over."], "members": [{"member": "cell 1, site 144", "HSE06, relaxed": -1.47}, {"member": "cell 2, site 98", "note": "Its charges' forms lie 2.8 Å apart.", "HSE06, relaxed": -1.6}, {"member": "cell 3, site 100", "note": "Its charges' forms lie 2.6 Å apart.", "r²SCAN": -1.51, "HSE06": -1.49, "DD-PBE0": -1.99, "HISS": -2.02, "HSE06, relaxed": -1.49}, {"member": "cell 4, site 155", "note": "Its charges' forms lie 6.7 Å apart.", "HSE06, relaxed": -0.72}, {"member": "cell 5, site 139", "note": "Its defect led to a lower form of the cell.", "r²SCAN": -0.51, "HSE06": -0.48, "DD-PBE0": -0.92, "HISS": -0.78, "HSE06, relaxed": -0.51}, {"member": "cell 6, site 103", "r²SCAN": -1.6, "HSE06": -1.77, "DD-PBE0": -2.31, "HISS": -2.45, "HSE06, relaxed": -1.8}, {"member": "cell 7, site 154", "r²SCAN": -2.07, "HSE06": -1.89, "DD-PBE0": -2.31, "HISS": -2.2, "HSE06, relaxed": -2.1}, {"member": "cell 8, site 97", "r²SCAN": -1.81, "HSE06": -1.72, "DD-PBE0": -2.26, "HISS": -2.33, "HSE06, relaxed": -1.8}], "agreement": {"margin": 0.05, "all methods": {"on_each_member's_sign": {"agree": 5, "disagree": 0}, "on_each_pair's_order": {"agree": 7, "disagree": 3}}, "r²SCAN against HSE06, relaxed": {"on_each_member's_sign": {"agree": 5, "disagree": 0}, "on_each_pair's_order": {"agree": 9, "disagree": 0, "too_close_to_tell": 1}, "mean_difference": 0.04, "mean_absolute_difference_as_percent_of_the_mean_size": 3.4, "mean_absolute_difference_in_changes_between_members_as_percent_of_their_mean_size": 13.8}, "HSE06 against HSE06, relaxed": {"on_each_member's_sign": {"agree": 5, "disagree": 0}, "on_each_pair's_order": {"agree": 9, "disagree": 0, "too_close_to_tell": 1}, "mean_difference": 0.07, "mean_absolute_difference_as_percent_of_the_mean_size": 4.5, "mean_absolute_difference_in_changes_between_members_as_percent_of_their_mean_size": 13.5}, "DD-PBE0 against HSE06, relaxed": {"on_each_member's_sign": {"agree": 5, "disagree": 0}, "on_each_pair's_order": {"agree": 7, "disagree": 0, "too_close_to_tell": 3}, "mean_difference": -0.418, "mean_absolute_difference_as_percent_of_the_mean_size": 27.1, "mean_absolute_difference_in_changes_between_members_as_percent_of_their_mean_size": 19.8}, "HISS against HSE06, relaxed": {"on_each_member's_sign": {"agree": 5, "disagree": 0}, "on_each_pair's_order": {"agree": 7, "disagree": 2, "too_close_to_tell": 1}, "mean_difference": -0.416, "mean_absolute_difference_as_percent_of_the_mean_size": 27.0, "mean_absolute_difference_in_changes_between_members_as_percent_of_their_mean_size": 39.0}}}, {"quantity": "the level (+1/0) from the conduction edge, in eV", "methods_and_checks": ["Plane-wave PAW DFT in our DFT code, in periodic amorphous cells of about 72 metal atoms that a learned potential quenched and r²SCAN relaxed. r²SCAN found the structures, and the hybrids are single points there. DD-PBE0 has 1/ε∞ of exact exchange, and HISS is a double range-separated hybrid. Each site is an O that was chosen for having the largest share of its cell's highest filled level in r²SCAN. \"HSE06, relaxed\" is no single point, but has each structure converged again in HSE06. At each charge DFT relaxed starting structures about the site. Where a first round of those gave a form of the wanted sort, with an even number of electrons, a learned potential proposed more. The lowest form of that sort was taken, which needn't be the lowest in the cell. Where hops were searched, it then settled, step by step, into any lower minimum that it reaches with its charge kept, either over less than 0.2 eV or, if that minimum is no hop away, by a way no higher than its lowest hop. The film wasn't annealed about it. No atom comes or goes, and charge 0 is the perfect film. At +2 two O are bonded, as a peroxide. The first starts lay within about 3.5 Å of the chosen O, and were followed wherever they relaxed to. At +1 one hole is trapped, within 4.2 Å of the chosen O, and may lie on other atoms. A single hole counts as trapped if two atoms have at least 0.45 of its spin in r²SCAN, by Hirshfeld's moments. r²SCAN tends to spread a hole, and to distort the film too little about it. It may find none where a hybrid would, and the hybrids' single points may bind one too weakly. That, or a missed form, would make the correlation energy U too low. So a hole was also relaxed in HSE06 directly, with the metals pushed back from one O near the defect, and the spin set there. It began from r²SCAN's lowest minimum, or from the form with no hole, and r²SCAN's starts may include its result. In \"HSE06, relaxed\", levels and comparisons between sites take the lower of the two forms, unless that hole went over 4.2 Å away. Where it's over 0.1 eV the lower, those comparisons leave out the other methods' values that involve this charge, as a film's means always do. They leave out those values in every method where HSE06's hole didn't stay at the defect, and r²SCAN's lies over 0.2 eV above one that spread or went elsewhere. A formation energy has the Fermi level at the same method's conduction edge and has Kumagai and Oba's correction for a charge's images. A level (q/q′) is the Fermi level at which those charges' lowest forms tie. Unless they say otherwise, levels are counted from the same method's conduction edge in the perfect cell, with its atoms at rest, so a positive one is in the band. The valence edge is that cell's highest filled level, and a level under it means that the holes would rather be in the band. Two charges' forms may lie at different places, and what is calculated from both then includes the energy of that move. A site that has no such form, as one that traps nothing, has no value. At 30 sites of ten such defects in three compositions, r²SCAN's search was repeated with up to twice the starts and other random shakes. Of their 55 forms, 51 kept their energy within 0.05 eV. The other four differed by 0.3 to 0.5 eV (20 to 35% of r²SCAN's mean gap), two each way, so a search can miss a lower form. In cells four times as large, relaxed again in r²SCAN at the lower cutoff and with no new search, 55 formation energies moved by 0.13 eV, and 39 levels by 0.12 (root mean squares; both about 9% of that gap). Those of charged added O, of two holes and of two trapped electrons moved by up to 0.5. One lone hole spread further there. At the same structures, 16 r²SCAN levels differed in VASP by 0.04 eV, and 47 formation energies by 0.08 (root mean squares; 3 and 6% of that gap). From each method's conduction edge, 27 two-electron levels of added O, and of N, F or Cl in an O's place, lay on average 0.60 eV higher in r²SCAN than in the RPA with G₀W₀'s edge, and 0.42 higher in HSE06 (20 and 14% of G₀W₀'s gap). DD-PBE0's and HISS's differed from the RPA's by 2 and 4% of it (root mean squares). No energy or level of this defect in an amorphous film was compared with a measurement, so those and their trends with composition are unchecked. We found no sound measured energy of a peroxide of In, Ga or Zn. In crystals, the enthalpies of making Li₂O₂, SrO₂ and BaO₂ from their metals' oxides and O₂ were compared with measured ones, at 298 K and with r²SCAN's harmonic modes. HSE06's were too high by 0.29 eV for each added O (a root mean square; 49% of their size), which misses our bar of 0.2 eV, DD-PBE0's by 49%, HISS's by 41% and r²SCAN's by 27%. HSE06's changes between metals were off by 17% of the measured changes, within our bar of 50%. In crystalline β-Ga₂O₃ a spin resonance is put down to a hole that traps itself on one O, though that is disputed. r²SCAN's search found none there, which is a miss. HSE06's direct relaxation was added after that, and so doesn't count, but traps one, with its level 0.14 eV (3% of the gap) over the valence edge. HSE06's gap of amorphous InGaZnO₄ is 21% under measured ones, and DD-PBE0's and HISS's are 8 to 9% over."], "members": [{"member": "cell 1, site 144", "HSE06, relaxed": -2.37}, {"member": "cell 2, site 98", "HSE06, relaxed": -2.13}, {"member": "cell 3, site 100", "r²SCAN": -1.52, "HSE06": -1.94, "DD-PBE0": -2.42, "HISS": -2.44, "HSE06, relaxed": -1.95}, {"member": "cell 4, site 155", "HSE06, relaxed": -2.39}, {"member": "cell 5, site 139", "note": "Its defect led to a lower form of the cell.", "r²SCAN": -1.65, "HSE06": -2.13, "DD-PBE0": -2.64, "HISS": -2.73, "HSE06, relaxed": -2.17}, {"member": "cell 6, site 103", "r²SCAN": -1.75, "HSE06": -1.99, "DD-PBE0": -2.46, "HISS": -2.4, "HSE06, relaxed": -2.02}, {"member": "cell 7, site 154", "r²SCAN": -1.51, "HSE06": -2.19, "DD-PBE0": -2.73, "HISS": -2.77, "HSE06, relaxed": -2.06}, {"member": "cell 8, site 97", "r²SCAN": -1.5, "HSE06": -1.86, "DD-PBE0": -2.29, "HISS": -2.13, "HSE06, relaxed": -1.83}], "agreement": {"margin": 0.05, "all methods": {"on_each_member's_sign": {"agree": 5, "disagree": 0}, "on_each_pair's_order": {"agree": 3, "disagree": 3, "too_close_to_tell": 4}}, "r²SCAN against HSE06, relaxed": {"on_each_member's_sign": {"agree": 5, "disagree": 0}, "on_each_pair's_order": {"agree": 5, "disagree": 1, "too_close_to_tell": 4}, "mean_difference": 0.42, "mean_absolute_difference_as_percent_of_the_mean_size": 20.9, "mean_absolute_difference_in_changes_between_members_as_percent_of_their_mean_size": 94.9}, "HSE06 against HSE06, relaxed": {"on_each_member's_sign": {"agree": 5, "disagree": 0}, "on_each_pair's_order": {"agree": 7, "disagree": 1, "too_close_to_tell": 2}, "mean_difference": -0.016, "mean_absolute_difference_as_percent_of_the_mean_size": 2.4, "mean_absolute_difference_in_changes_between_members_as_percent_of_their_mean_size": 50.6}, "DD-PBE0 against HSE06, relaxed": {"on_each_member's_sign": {"agree": 5, "disagree": 0}, "on_each_pair's_order": {"agree": 7, "disagree": 1, "too_close_to_tell": 2}, "mean_difference": -0.502, "mean_absolute_difference_as_percent_of_the_mean_size": 25.0, "mean_absolute_difference_in_changes_between_members_as_percent_of_their_mean_size": 59.5}, "HISS against HSE06, relaxed": {"on_each_member's_sign": {"agree": 5, "disagree": 0}, "on_each_pair's_order": {"agree": 7, "disagree": 0, "too_close_to_tell": 3}, "mean_difference": -0.488, "mean_absolute_difference_as_percent_of_the_mean_size": 24.3, "mean_absolute_difference_in_changes_between_members_as_percent_of_their_mean_size": 126.6}}}, {"quantity": "the level (+2/0) over the valence edge, in eV", "methods_and_checks": ["Plane-wave PAW DFT in our DFT code, in periodic amorphous cells of about 72 metal atoms that a learned potential quenched and r²SCAN relaxed. r²SCAN found the structures, and the hybrids are single points there. DD-PBE0 has 1/ε∞ of exact exchange, and HISS is a double range-separated hybrid. Each site is an O that was chosen for having the largest share of its cell's highest filled level in r²SCAN. \"HSE06, relaxed\" is no single point, but has each structure converged again in HSE06. At each charge DFT relaxed starting structures about the site. Where a first round of those gave a form of the wanted sort, with an even number of electrons, a learned potential proposed more. The lowest form of that sort was taken, which needn't be the lowest in the cell. Where hops were searched, it then settled, step by step, into any lower minimum that it reaches with its charge kept, either over less than 0.2 eV or, if that minimum is no hop away, by a way no higher than its lowest hop. The film wasn't annealed about it. No atom comes or goes, and charge 0 is the perfect film. At +2 two O are bonded, as a peroxide. The first starts lay within about 3.5 Å of the chosen O, and were followed wherever they relaxed to. At +1 one hole is trapped, within 4.2 Å of the chosen O, and may lie on other atoms. A single hole counts as trapped if two atoms have at least 0.45 of its spin in r²SCAN, by Hirshfeld's moments. r²SCAN tends to spread a hole, and to distort the film too little about it. It may find none where a hybrid would, and the hybrids' single points may bind one too weakly. That, or a missed form, would make the correlation energy U too low. So a hole was also relaxed in HSE06 directly, with the metals pushed back from one O near the defect, and the spin set there. It began from r²SCAN's lowest minimum, or from the form with no hole, and r²SCAN's starts may include its result. In \"HSE06, relaxed\", levels and comparisons between sites take the lower of the two forms, unless that hole went over 4.2 Å away. Where it's over 0.1 eV the lower, those comparisons leave out the other methods' values that involve this charge, as a film's means always do. They leave out those values in every method where HSE06's hole didn't stay at the defect, and r²SCAN's lies over 0.2 eV above one that spread or went elsewhere. A formation energy has the Fermi level at the same method's conduction edge and has Kumagai and Oba's correction for a charge's images. A level (q/q′) is the Fermi level at which those charges' lowest forms tie. Unless they say otherwise, levels are counted from the same method's conduction edge in the perfect cell, with its atoms at rest, so a positive one is in the band. The valence edge is that cell's highest filled level, and a level under it means that the holes would rather be in the band. Two charges' forms may lie at different places, and what is calculated from both then includes the energy of that move. A site that has no such form, as one that traps nothing, has no value. At 30 sites of ten such defects in three compositions, r²SCAN's search was repeated with up to twice the starts and other random shakes. Of their 55 forms, 51 kept their energy within 0.05 eV. The other four differed by 0.3 to 0.5 eV (20 to 35% of r²SCAN's mean gap), two each way, so a search can miss a lower form. In cells four times as large, relaxed again in r²SCAN at the lower cutoff and with no new search, 55 formation energies moved by 0.13 eV, and 39 levels by 0.12 (root mean squares; both about 9% of that gap). Those of charged added O, of two holes and of two trapped electrons moved by up to 0.5. One lone hole spread further there. At the same structures, 16 r²SCAN levels differed in VASP by 0.04 eV, and 47 formation energies by 0.08 (root mean squares; 3 and 6% of that gap). From each method's conduction edge, 27 two-electron levels of added O, and of N, F or Cl in an O's place, lay on average 0.60 eV higher in r²SCAN than in the RPA with G₀W₀'s edge, and 0.42 higher in HSE06 (20 and 14% of G₀W₀'s gap). DD-PBE0's and HISS's differed from the RPA's by 2 and 4% of it (root mean squares). No energy or level of this defect in an amorphous film was compared with a measurement, so those and their trends with composition are unchecked. We found no sound measured energy of a peroxide of In, Ga or Zn. In crystals, the enthalpies of making Li₂O₂, SrO₂ and BaO₂ from their metals' oxides and O₂ were compared with measured ones, at 298 K and with r²SCAN's harmonic modes. HSE06's were too high by 0.29 eV for each added O (a root mean square; 49% of their size), which misses our bar of 0.2 eV, DD-PBE0's by 49%, HISS's by 41% and r²SCAN's by 27%. HSE06's changes between metals were off by 17% of the measured changes, within our bar of 50%. In crystalline β-Ga₂O₃ a spin resonance is put down to a hole that traps itself on one O, though that is disputed. r²SCAN's search found none there, which is a miss. HSE06's direct relaxation was added after that, and so doesn't count, but traps one, with its level 0.14 eV (3% of the gap) over the valence edge. HSE06's gap of amorphous InGaZnO₄ is 21% under measured ones, and DD-PBE0's and HISS's are 8 to 9% over."], "members": [{"member": "cell 1, site 144", "r²SCAN": -0.4, "HSE06": 0.64, "DD-PBE0": 1.28, "HISS": 1.12, "HSE06, relaxed": 0.69}, {"member": "cell 2, site 98", "r²SCAN": -0.33, "HSE06": 0.57, "DD-PBE0": 1.17, "HISS": 0.9, "HSE06, relaxed": 0.63}, {"member": "cell 3, site 100", "r²SCAN": -0.02, "HSE06": 0.9, "DD-PBE0": 1.52, "HISS": 1.33, "HSE06, relaxed": 1.06}, {"member": "cell 4, site 155", "r²SCAN": 0.15, "HSE06": 1.07, "DD-PBE0": 1.68, "HISS": 1.42, "HSE06, relaxed": 1.12}, {"member": "cell 5, site 139", "note": "Its defect led to a lower form of the cell.", "r²SCAN": 0.19, "HSE06": 1.09, "DD-PBE0": 1.71, "HISS": 1.51, "HSE06, relaxed": 1.14}, {"member": "cell 6, site 103", "r²SCAN": -0.28, "HSE06": 0.69, "DD-PBE0": 1.29, "HISS": 1.02, "HSE06, relaxed": 0.74}, {"member": "cell 7, site 154", "r²SCAN": -0.27, "HSE06": 0.63, "DD-PBE0": 1.26, "HISS": 1.09, "HSE06, relaxed": 0.62}, {"member": "cell 8, site 97", "r²SCAN": -0.41, "HSE06": 0.58, "DD-PBE0": 1.21, "HISS": 1.06, "HSE06, relaxed": 0.6}], "agreement": {"margin": 0.05, "all methods": {"on_each_member's_sign": {"agree": 2, "disagree": 5, "too_close_to_tell": 1}, "on_each_pair's_order": {"agree": 17, "disagree": 5, "too_close_to_tell": 6}}, "HSE06 against r²SCAN": {"on_each_member's_sign": {"agree": 2, "disagree": 5, "too_close_to_tell": 1}, "on_each_pair's_order": {"agree": 19, "disagree": 1, "too_close_to_tell": 8}, "mean_difference": 0.943, "mean_absolute_difference_as_percent_of_the_mean_size": 367.8, "mean_absolute_difference_in_changes_between_members_as_percent_of_their_mean_size": 20.8}, "DD-PBE0 against r²SCAN": {"on_each_member's_sign": {"agree": 2, "disagree": 5, "too_close_to_tell": 1}, "on_each_pair's_order": {"agree": 19, "disagree": 1, "too_close_to_tell": 8}, "mean_difference": 1.56, "mean_absolute_difference_as_percent_of_the_mean_size": 609.3, "mean_absolute_difference_in_changes_between_members_as_percent_of_their_mean_size": 24.0}, "HISS against r²SCAN": {"on_each_member's_sign": {"agree": 2, "disagree": 5, "too_close_to_tell": 1}, "on_each_pair's_order": {"agree": 18, "disagree": 3, "too_close_to_tell": 7}, "mean_difference": 1.35, "mean_absolute_difference_as_percent_of_the_mean_size": 527.8, "mean_absolute_difference_in_changes_between_members_as_percent_of_their_mean_size": 41.1}, "HSE06, relaxed against r²SCAN": {"on_each_member's_sign": {"agree": 2, "disagree": 5, "too_close_to_tell": 1}, "on_each_pair's_order": {"agree": 18, "disagree": 2, "too_close_to_tell": 8}, "mean_difference": 0.996, "mean_absolute_difference_as_percent_of_the_mean_size": 388.8, "mean_absolute_difference_in_changes_between_members_as_percent_of_their_mean_size": 28.8}}}, {"quantity": "the level (+2/+1) over the valence edge, in eV", "methods_and_checks": ["Plane-wave PAW DFT in our DFT code, in periodic amorphous cells of about 72 metal atoms that a learned potential quenched and r²SCAN relaxed. r²SCAN found the structures, and the hybrids are single points there. DD-PBE0 has 1/ε∞ of exact exchange, and HISS is a double range-separated hybrid. Each site is an O that was chosen for having the largest share of its cell's highest filled level in r²SCAN. \"HSE06, relaxed\" is no single point, but has each structure converged again in HSE06. At each charge DFT relaxed starting structures about the site. Where a first round of those gave a form of the wanted sort, with an even number of electrons, a learned potential proposed more. The lowest form of that sort was taken, which needn't be the lowest in the cell. Where hops were searched, it then settled, step by step, into any lower minimum that it reaches with its charge kept, either over less than 0.2 eV or, if that minimum is no hop away, by a way no higher than its lowest hop. The film wasn't annealed about it. No atom comes or goes, and charge 0 is the perfect film. At +2 two O are bonded, as a peroxide. The first starts lay within about 3.5 Å of the chosen O, and were followed wherever they relaxed to. At +1 one hole is trapped, within 4.2 Å of the chosen O, and may lie on other atoms. A single hole counts as trapped if two atoms have at least 0.45 of its spin in r²SCAN, by Hirshfeld's moments. r²SCAN tends to spread a hole, and to distort the film too little about it. It may find none where a hybrid would, and the hybrids' single points may bind one too weakly. That, or a missed form, would make the correlation energy U too low. So a hole was also relaxed in HSE06 directly, with the metals pushed back from one O near the defect, and the spin set there. It began from r²SCAN's lowest minimum, or from the form with no hole, and r²SCAN's starts may include its result. In \"HSE06, relaxed\", levels and comparisons between sites take the lower of the two forms, unless that hole went over 4.2 Å away. Where it's over 0.1 eV the lower, those comparisons leave out the other methods' values that involve this charge, as a film's means always do. They leave out those values in every method where HSE06's hole didn't stay at the defect, and r²SCAN's lies over 0.2 eV above one that spread or went elsewhere. A formation energy has the Fermi level at the same method's conduction edge and has Kumagai and Oba's correction for a charge's images. A level (q/q′) is the Fermi level at which those charges' lowest forms tie. Unless they say otherwise, levels are counted from the same method's conduction edge in the perfect cell, with its atoms at rest, so a positive one is in the band. The valence edge is that cell's highest filled level, and a level under it means that the holes would rather be in the band. Two charges' forms may lie at different places, and what is calculated from both then includes the energy of that move. A site that has no such form, as one that traps nothing, has no value. At 30 sites of ten such defects in three compositions, r²SCAN's search was repeated with up to twice the starts and other random shakes. Of their 55 forms, 51 kept their energy within 0.05 eV. The other four differed by 0.3 to 0.5 eV (20 to 35% of r²SCAN's mean gap), two each way, so a search can miss a lower form. In cells four times as large, relaxed again in r²SCAN at the lower cutoff and with no new search, 55 formation energies moved by 0.13 eV, and 39 levels by 0.12 (root mean squares; both about 9% of that gap). Those of charged added O, of two holes and of two trapped electrons moved by up to 0.5. One lone hole spread further there. At the same structures, 16 r²SCAN levels differed in VASP by 0.04 eV, and 47 formation energies by 0.08 (root mean squares; 3 and 6% of that gap). From each method's conduction edge, 27 two-electron levels of added O, and of N, F or Cl in an O's place, lay on average 0.60 eV higher in r²SCAN than in the RPA with G₀W₀'s edge, and 0.42 higher in HSE06 (20 and 14% of G₀W₀'s gap). DD-PBE0's and HISS's differed from the RPA's by 2 and 4% of it (root mean squares). No energy or level of this defect in an amorphous film was compared with a measurement, so those and their trends with composition are unchecked. We found no sound measured energy of a peroxide of In, Ga or Zn. In crystals, the enthalpies of making Li₂O₂, SrO₂ and BaO₂ from their metals' oxides and O₂ were compared with measured ones, at 298 K and with r²SCAN's harmonic modes. HSE06's were too high by 0.29 eV for each added O (a root mean square; 49% of their size), which misses our bar of 0.2 eV, DD-PBE0's by 49%, HISS's by 41% and r²SCAN's by 27%. HSE06's changes between metals were off by 17% of the measured changes, within our bar of 50%. In crystalline β-Ga₂O₃ a spin resonance is put down to a hole that traps itself on one O, though that is disputed. r²SCAN's search found none there, which is a miss. HSE06's direct relaxation was added after that, and so doesn't count, but traps one, with its level 0.14 eV (3% of the gap) over the valence edge. HSE06's gap of amorphous InGaZnO₄ is 21% under measured ones, and DD-PBE0's and HISS's are 8 to 9% over."], "members": [{"member": "cell 1, site 144", "HSE06, relaxed": 1.14}, {"member": "cell 2, site 98", "note": "Its charges' forms lie 2.8 Å apart.", "HSE06, relaxed": 0.89}, {"member": "cell 3, site 100", "note": "Its charges' forms lie 2.6 Å apart.", "r²SCAN": -0.01, "HSE06": 1.12, "DD-PBE0": 1.73, "HISS": 1.54, "HSE06, relaxed": 1.29}, {"member": "cell 4, site 155", "note": "Its charges' forms lie 6.7 Å apart.", "HSE06, relaxed": 1.95}, {"member": "cell 5, site 139", "note": "Its defect led to a lower form of the cell.", "r²SCAN": 0.76, "HSE06": 1.91, "DD-PBE0": 2.57, "HISS": 2.49, "HSE06, relaxed": 1.97}, {"member": "cell 6, site 103", "r²SCAN": -0.2, "HSE06": 0.79, "DD-PBE0": 1.37, "HISS": 0.99, "HSE06, relaxed": 0.85}, {"member": "cell 7, site 154", "r²SCAN": -0.55, "HSE06": 0.78, "DD-PBE0": 1.47, "HISS": 1.38, "HSE06, relaxed": 0.6}, {"member": "cell 8, site 97", "r²SCAN": -0.56, "HSE06": 0.65, "DD-PBE0": 1.22, "HISS": 0.96, "HSE06, relaxed": 0.62}], "agreement": {"margin": 0.05, "all methods": {"on_each_member's_sign": {"agree": 1, "disagree": 3, "too_close_to_tell": 1}, "on_each_pair's_order": {"agree": 7, "disagree": 1, "too_close_to_tell": 2}}, "r²SCAN against HSE06, relaxed": {"on_each_member's_sign": {"agree": 1, "disagree": 3, "too_close_to_tell": 1}, "on_each_pair's_order": {"agree": 9, "disagree": 0, "too_close_to_tell": 1}, "mean_difference": -1.18, "mean_absolute_difference_as_percent_of_the_mean_size": 110.5, "mean_absolute_difference_in_changes_between_members_as_percent_of_their_mean_size": 16.4}, "HSE06 against HSE06, relaxed": {"on_each_member's_sign": {"agree": 5, "disagree": 0}, "on_each_pair's_order": {"agree": 8, "disagree": 0, "too_close_to_tell": 2}, "mean_difference": -0.016, "mean_absolute_difference_as_percent_of_the_mean_size": 9.4, "mean_absolute_difference_in_changes_between_members_as_percent_of_their_mean_size": 23.2}, "DD-PBE0 against HSE06, relaxed": {"on_each_member's_sign": {"agree": 5, "disagree": 0}, "on_each_pair's_order": {"agree": 8, "disagree": 1, "too_close_to_tell": 1}, "mean_difference": 0.606, "mean_absolute_difference_as_percent_of_the_mean_size": 56.8, "mean_absolute_difference_in_changes_between_members_as_percent_of_their_mean_size": 27.6}, "HISS against HSE06, relaxed": {"on_each_member's_sign": {"agree": 5, "disagree": 0}, "on_each_pair's_order": {"agree": 7, "disagree": 1, "too_close_to_tell": 2}, "mean_difference": 0.406, "mean_absolute_difference_as_percent_of_the_mean_size": 38.1, "mean_absolute_difference_in_changes_between_members_as_percent_of_their_mean_size": 45.5}}}, {"quantity": "the level (+1/0) over the valence edge, in eV", "methods_and_checks": ["Plane-wave PAW DFT in our DFT code, in periodic amorphous cells of about 72 metal atoms that a learned potential quenched and r²SCAN relaxed. r²SCAN found the structures, and the hybrids are single points there. DD-PBE0 has 1/ε∞ of exact exchange, and HISS is a double range-separated hybrid. Each site is an O that was chosen for having the largest share of its cell's highest filled level in r²SCAN. \"HSE06, relaxed\" is no single point, but has each structure converged again in HSE06. At each charge DFT relaxed starting structures about the site. Where a first round of those gave a form of the wanted sort, with an even number of electrons, a learned potential proposed more. The lowest form of that sort was taken, which needn't be the lowest in the cell. Where hops were searched, it then settled, step by step, into any lower minimum that it reaches with its charge kept, either over less than 0.2 eV or, if that minimum is no hop away, by a way no higher than its lowest hop. The film wasn't annealed about it. No atom comes or goes, and charge 0 is the perfect film. At +2 two O are bonded, as a peroxide. The first starts lay within about 3.5 Å of the chosen O, and were followed wherever they relaxed to. At +1 one hole is trapped, within 4.2 Å of the chosen O, and may lie on other atoms. A single hole counts as trapped if two atoms have at least 0.45 of its spin in r²SCAN, by Hirshfeld's moments. r²SCAN tends to spread a hole, and to distort the film too little about it. It may find none where a hybrid would, and the hybrids' single points may bind one too weakly. That, or a missed form, would make the correlation energy U too low. So a hole was also relaxed in HSE06 directly, with the metals pushed back from one O near the defect, and the spin set there. It began from r²SCAN's lowest minimum, or from the form with no hole, and r²SCAN's starts may include its result. In \"HSE06, relaxed\", levels and comparisons between sites take the lower of the two forms, unless that hole went over 4.2 Å away. Where it's over 0.1 eV the lower, those comparisons leave out the other methods' values that involve this charge, as a film's means always do. They leave out those values in every method where HSE06's hole didn't stay at the defect, and r²SCAN's lies over 0.2 eV above one that spread or went elsewhere. A formation energy has the Fermi level at the same method's conduction edge and has Kumagai and Oba's correction for a charge's images. A level (q/q′) is the Fermi level at which those charges' lowest forms tie. Unless they say otherwise, levels are counted from the same method's conduction edge in the perfect cell, with its atoms at rest, so a positive one is in the band. The valence edge is that cell's highest filled level, and a level under it means that the holes would rather be in the band. Two charges' forms may lie at different places, and what is calculated from both then includes the energy of that move. A site that has no such form, as one that traps nothing, has no value. At 30 sites of ten such defects in three compositions, r²SCAN's search was repeated with up to twice the starts and other random shakes. Of their 55 forms, 51 kept their energy within 0.05 eV. The other four differed by 0.3 to 0.5 eV (20 to 35% of r²SCAN's mean gap), two each way, so a search can miss a lower form. In cells four times as large, relaxed again in r²SCAN at the lower cutoff and with no new search, 55 formation energies moved by 0.13 eV, and 39 levels by 0.12 (root mean squares; both about 9% of that gap). Those of charged added O, of two holes and of two trapped electrons moved by up to 0.5. One lone hole spread further there. At the same structures, 16 r²SCAN levels differed in VASP by 0.04 eV, and 47 formation energies by 0.08 (root mean squares; 3 and 6% of that gap). From each method's conduction edge, 27 two-electron levels of added O, and of N, F or Cl in an O's place, lay on average 0.60 eV higher in r²SCAN than in the RPA with G₀W₀'s edge, and 0.42 higher in HSE06 (20 and 14% of G₀W₀'s gap). DD-PBE0's and HISS's differed from the RPA's by 2 and 4% of it (root mean squares). No energy or level of this defect in an amorphous film was compared with a measurement, so those and their trends with composition are unchecked. We found no sound measured energy of a peroxide of In, Ga or Zn. In crystals, the enthalpies of making Li₂O₂, SrO₂ and BaO₂ from their metals' oxides and O₂ were compared with measured ones, at 298 K and with r²SCAN's harmonic modes. HSE06's were too high by 0.29 eV for each added O (a root mean square; 49% of their size), which misses our bar of 0.2 eV, DD-PBE0's by 49%, HISS's by 41% and r²SCAN's by 27%. HSE06's changes between metals were off by 17% of the measured changes, within our bar of 50%. In crystalline β-Ga₂O₃ a spin resonance is put down to a hole that traps itself on one O, though that is disputed. r²SCAN's search found none there, which is a miss. HSE06's direct relaxation was added after that, and so doesn't count, but traps one, with its level 0.14 eV (3% of the gap) over the valence edge. HSE06's gap of amorphous InGaZnO₄ is 21% under measured ones, and DD-PBE0's and HISS's are 8 to 9% over."], "members": [{"member": "cell 1, site 144", "HSE06, relaxed": 0.24}, {"member": "cell 2, site 98", "HSE06, relaxed": 0.36}, {"member": "cell 3, site 100", "r²SCAN": -0.02, "HSE06": 0.67, "DD-PBE0": 1.31, "HISS": 1.12, "HSE06, relaxed": 0.82}, {"member": "cell 4, site 155", "HSE06, relaxed": 0.29}, {"member": "cell 5, site 139", "note": "Its defect led to a lower form of the cell.", "r²SCAN": -0.38, "HSE06": 0.26, "DD-PBE0": 0.85, "HISS": 0.54, "HSE06, relaxed": 0.32}, {"member": "cell 6, site 103", "r²SCAN": -0.35, "HSE06": 0.58, "DD-PBE0": 1.22, "HISS": 1.04, "HSE06, relaxed": 0.63}, {"member": "cell 7, site 154", "r²SCAN": 0.01, "HSE06": 0.48, "DD-PBE0": 1.05, "HISS": 0.81, "HSE06, relaxed": 0.64}, {"member": "cell 8, site 97", "r²SCAN": -0.26, "HSE06": 0.51, "DD-PBE0": 1.19, "HISS": 1.16, "HSE06, relaxed": 0.58}], "agreement": {"margin": 0.05, "all methods": {"on_each_member's_sign": {"agree": 0, "disagree": 3, "too_close_to_tell": 2}, "on_each_pair's_order": {"agree": 4, "disagree": 3, "too_close_to_tell": 3}}, "r²SCAN against HSE06, relaxed": {"on_each_member's_sign": {"agree": 0, "disagree": 3, "too_close_to_tell": 2}, "on_each_pair's_order": {"agree": 6, "disagree": 0, "too_close_to_tell": 4}, "mean_difference": -0.798, "mean_absolute_difference_as_percent_of_the_mean_size": 133.4, "mean_absolute_difference_in_changes_between_members_as_percent_of_their_mean_size": 79.2}, "HSE06 against HSE06, relaxed": {"on_each_member's_sign": {"agree": 5, "disagree": 0}, "on_each_pair's_order": {"agree": 7, "disagree": 0, "too_close_to_tell": 3}, "mean_difference": -0.098, "mean_absolute_difference_as_percent_of_the_mean_size": 16.4, "mean_absolute_difference_in_changes_between_members_as_percent_of_their_mean_size": 29.2}, "DD-PBE0 against HSE06, relaxed": {"on_each_member's_sign": {"agree": 5, "disagree": 0}, "on_each_pair's_order": {"agree": 7, "disagree": 1, "too_close_to_tell": 2}, "mean_difference": 0.526, "mean_absolute_difference_as_percent_of_the_mean_size": 88.0, "mean_absolute_difference_in_changes_between_members_as_percent_of_their_mean_size": 47.2}, "HISS against HSE06, relaxed": {"on_each_member's_sign": {"agree": 5, "disagree": 0}, "on_each_pair's_order": {"agree": 6, "disagree": 1, "too_close_to_tell": 3}, "mean_difference": 0.336, "mean_absolute_difference_as_percent_of_the_mean_size": 56.2, "mean_absolute_difference_in_changes_between_members_as_percent_of_their_mean_size": 95.3}}}, {"quantity": "the correlation energy U, which is the second electron's level less the first's, in eV", "methods_and_checks": ["Plane-wave PAW DFT in our DFT code, in periodic amorphous cells of about 72 metal atoms that a learned potential quenched and r²SCAN relaxed. r²SCAN found the structures, and the hybrids are single points there. DD-PBE0 has 1/ε∞ of exact exchange, and HISS is a double range-separated hybrid. Each site is an O that was chosen for having the largest share of its cell's highest filled level in r²SCAN. \"HSE06, relaxed\" is no single point, but has each structure converged again in HSE06. At each charge DFT relaxed starting structures about the site. Where a first round of those gave a form of the wanted sort, with an even number of electrons, a learned potential proposed more. The lowest form of that sort was taken, which needn't be the lowest in the cell. Where hops were searched, it then settled, step by step, into any lower minimum that it reaches with its charge kept, either over less than 0.2 eV or, if that minimum is no hop away, by a way no higher than its lowest hop. The film wasn't annealed about it. No atom comes or goes, and charge 0 is the perfect film. At +2 two O are bonded, as a peroxide. The first starts lay within about 3.5 Å of the chosen O, and were followed wherever they relaxed to. At +1 one hole is trapped, within 4.2 Å of the chosen O, and may lie on other atoms. A single hole counts as trapped if two atoms have at least 0.45 of its spin in r²SCAN, by Hirshfeld's moments. r²SCAN tends to spread a hole, and to distort the film too little about it. It may find none where a hybrid would, and the hybrids' single points may bind one too weakly. That, or a missed form, would make the correlation energy U too low. So a hole was also relaxed in HSE06 directly, with the metals pushed back from one O near the defect, and the spin set there. It began from r²SCAN's lowest minimum, or from the form with no hole, and r²SCAN's starts may include its result. In \"HSE06, relaxed\", levels and comparisons between sites take the lower of the two forms, unless that hole went over 4.2 Å away. Where it's over 0.1 eV the lower, those comparisons leave out the other methods' values that involve this charge, as a film's means always do. They leave out those values in every method where HSE06's hole didn't stay at the defect, and r²SCAN's lies over 0.2 eV above one that spread or went elsewhere. A formation energy has the Fermi level at the same method's conduction edge and has Kumagai and Oba's correction for a charge's images. A level (q/q′) is the Fermi level at which those charges' lowest forms tie. Unless they say otherwise, levels are counted from the same method's conduction edge in the perfect cell, with its atoms at rest, so a positive one is in the band. The valence edge is that cell's highest filled level, and a level under it means that the holes would rather be in the band. Two charges' forms may lie at different places, and what is calculated from both then includes the energy of that move. A site that has no such form, as one that traps nothing, has no value. At 30 sites of ten such defects in three compositions, r²SCAN's search was repeated with up to twice the starts and other random shakes. Of their 55 forms, 51 kept their energy within 0.05 eV. The other four differed by 0.3 to 0.5 eV (20 to 35% of r²SCAN's mean gap), two each way, so a search can miss a lower form. In cells four times as large, relaxed again in r²SCAN at the lower cutoff and with no new search, 55 formation energies moved by 0.13 eV, and 39 levels by 0.12 (root mean squares; both about 9% of that gap). Those of charged added O, of two holes and of two trapped electrons moved by up to 0.5. One lone hole spread further there. At the same structures, 16 r²SCAN levels differed in VASP by 0.04 eV, and 47 formation energies by 0.08 (root mean squares; 3 and 6% of that gap). From each method's conduction edge, 27 two-electron levels of added O, and of N, F or Cl in an O's place, lay on average 0.60 eV higher in r²SCAN than in the RPA with G₀W₀'s edge, and 0.42 higher in HSE06 (20 and 14% of G₀W₀'s gap). DD-PBE0's and HISS's differed from the RPA's by 2 and 4% of it (root mean squares). No energy or level of this defect in an amorphous film was compared with a measurement, so those and their trends with composition are unchecked. We found no sound measured energy of a peroxide of In, Ga or Zn. In crystals, the enthalpies of making Li₂O₂, SrO₂ and BaO₂ from their metals' oxides and O₂ were compared with measured ones, at 298 K and with r²SCAN's harmonic modes. HSE06's were too high by 0.29 eV for each added O (a root mean square; 49% of their size), which misses our bar of 0.2 eV, DD-PBE0's by 49%, HISS's by 41% and r²SCAN's by 27%. HSE06's changes between metals were off by 17% of the measured changes, within our bar of 50%. In crystalline β-Ga₂O₃ a spin resonance is put down to a hole that traps itself on one O, though that is disputed. r²SCAN's search found none there, which is a miss. HSE06's direct relaxation was added after that, and so doesn't count, but traps one, with its level 0.14 eV (3% of the gap) over the valence edge. HSE06's gap of amorphous InGaZnO₄ is 21% under measured ones, and DD-PBE0's and HISS's are 8 to 9% over."], "members": [{"member": "cell 1, site 144", "HSE06, relaxed": -0.9}, {"member": "cell 2, site 98", "note": "Its charges' forms lie 2.8 Å apart.", "HSE06, relaxed": -0.53}, {"member": "cell 3, site 100", "note": "Its charges' forms lie 2.6 Å apart.", "r²SCAN": -0.01, "HSE06": -0.44, "DD-PBE0": -0.42, "HISS": -0.42, "HSE06, relaxed": -0.47}, {"member": "cell 4, site 155", "note": "Its charges' forms lie 6.7 Å apart.", "HSE06, relaxed": -1.67}, {"member": "cell 5, site 139", "note": "Its defect led to a lower form of the cell.", "r²SCAN": -1.14, "HSE06": -1.65, "DD-PBE0": -1.73, "HISS": -1.95, "HSE06, relaxed": -1.65}, {"member": "cell 6, site 103", "r²SCAN": -0.15, "HSE06": -0.22, "DD-PBE0": -0.15, "HISS": 0.04, "HSE06, relaxed": -0.22}, {"member": "cell 7, site 154", "r²SCAN": 0.56, "HSE06": -0.3, "DD-PBE0": -0.42, "HISS": -0.57, "HSE06, relaxed": 0.04}, {"member": "cell 8, site 97", "r²SCAN": 0.3, "HSE06": -0.14, "DD-PBE0": -0.03, "HISS": 0.2, "HSE06, relaxed": -0.04}], "agreement": {"margin": 0.05, "all methods": {"on_each_member's_sign": {"agree": 1, "disagree": 2, "too_close_to_tell": 2}, "on_each_pair's_order": {"agree": 6, "disagree": 4}}, "r²SCAN against HSE06, relaxed": {"on_each_member's_sign": {"agree": 2, "disagree": 0, "too_close_to_tell": 3}, "on_each_pair's_order": {"agree": 9, "disagree": 1}, "mean_difference": 0.38, "mean_absolute_difference_as_percent_of_the_mean_size": 78.5, "mean_absolute_difference_in_changes_between_members_as_percent_of_their_mean_size": 28.1}, "HSE06 against HSE06, relaxed": {"on_each_member's_sign": {"agree": 3, "disagree": 0, "too_close_to_tell": 2}, "on_each_pair's_order": {"agree": 8, "disagree": 2}, "mean_difference": -0.082, "mean_absolute_difference_as_percent_of_the_mean_size": 19.4, "mean_absolute_difference_in_changes_between_members_as_percent_of_their_mean_size": 22.0}, "DD-PBE0 against HSE06, relaxed": {"on_each_member's_sign": {"agree": 3, "disagree": 0, "too_close_to_tell": 2}, "on_each_pair's_order": {"agree": 7, "disagree": 2, "too_close_to_tell": 1}, "mean_difference": -0.082, "mean_absolute_difference_as_percent_of_the_mean_size": 27.7, "mean_absolute_difference_in_changes_between_members_as_percent_of_their_mean_size": 31.2}, "HISS against HSE06, relaxed": {"on_each_member's_sign": {"agree": 2, "disagree": 0, "too_close_to_tell": 3}, "on_each_pair's_order": {"agree": 7, "disagree": 3}, "mean_difference": -0.072, "mean_absolute_difference_as_percent_of_the_mean_size": 60.3, "mean_absolute_difference_in_changes_between_members_as_percent_of_their_mean_size": 59.8}}}, {"quantity": "the formation energy at charge +2, in eV", "methods_and_checks": ["Plane-wave PAW DFT in our DFT code, in periodic amorphous cells of about 72 metal atoms that a learned potential quenched and r²SCAN relaxed. r²SCAN found the structures, and the hybrids are single points there. DD-PBE0 has 1/ε∞ of exact exchange, and HISS is a double range-separated hybrid. Each site is an O that was chosen for having the largest share of its cell's highest filled level in r²SCAN. \"HSE06, relaxed\" is no single point, but has each structure converged again in HSE06. At each charge DFT relaxed starting structures about the site. Where a first round of those gave a form of the wanted sort, with an even number of electrons, a learned potential proposed more. The lowest form of that sort was taken, which needn't be the lowest in the cell. Where hops were searched, it then settled, step by step, into any lower minimum that it reaches with its charge kept, either over less than 0.2 eV or, if that minimum is no hop away, by a way no higher than its lowest hop. The film wasn't annealed about it. No atom comes or goes, and charge 0 is the perfect film. At +2 two O are bonded, as a peroxide. The first starts lay within about 3.5 Å of the chosen O, and were followed wherever they relaxed to. At +1 one hole is trapped, within 4.2 Å of the chosen O, and may lie on other atoms. A single hole counts as trapped if two atoms have at least 0.45 of its spin in r²SCAN, by Hirshfeld's moments. r²SCAN tends to spread a hole, and to distort the film too little about it. It may find none where a hybrid would, and the hybrids' single points may bind one too weakly. That, or a missed form, would make the correlation energy U too low. So a hole was also relaxed in HSE06 directly, with the metals pushed back from one O near the defect, and the spin set there. It began from r²SCAN's lowest minimum, or from the form with no hole, and r²SCAN's starts may include its result. In \"HSE06, relaxed\", levels and comparisons between sites take the lower of the two forms, unless that hole went over 4.2 Å away. Where it's over 0.1 eV the lower, those comparisons leave out the other methods' values that involve this charge, as a film's means always do. They leave out those values in every method where HSE06's hole didn't stay at the defect, and r²SCAN's lies over 0.2 eV above one that spread or went elsewhere. A formation energy has the Fermi level at the same method's conduction edge and has Kumagai and Oba's correction for a charge's images. A level (q/q′) is the Fermi level at which those charges' lowest forms tie. Unless they say otherwise, levels are counted from the same method's conduction edge in the perfect cell, with its atoms at rest, so a positive one is in the band. The valence edge is that cell's highest filled level, and a level under it means that the holes would rather be in the band. Two charges' forms may lie at different places, and what is calculated from both then includes the energy of that move. A site that has no such form, as one that traps nothing, has no value. At 30 sites of ten such defects in three compositions, r²SCAN's search was repeated with up to twice the starts and other random shakes. Of their 55 forms, 51 kept their energy within 0.05 eV. The other four differed by 0.3 to 0.5 eV (20 to 35% of r²SCAN's mean gap), two each way, so a search can miss a lower form. In cells four times as large, relaxed again in r²SCAN at the lower cutoff and with no new search, 55 formation energies moved by 0.13 eV, and 39 levels by 0.12 (root mean squares; both about 9% of that gap). Those of charged added O, of two holes and of two trapped electrons moved by up to 0.5. One lone hole spread further there. At the same structures, 16 r²SCAN levels differed in VASP by 0.04 eV, and 47 formation energies by 0.08 (root mean squares; 3 and 6% of that gap). From each method's conduction edge, 27 two-electron levels of added O, and of N, F or Cl in an O's place, lay on average 0.60 eV higher in r²SCAN than in the RPA with G₀W₀'s edge, and 0.42 higher in HSE06 (20 and 14% of G₀W₀'s gap). DD-PBE0's and HISS's differed from the RPA's by 2 and 4% of it (root mean squares). No energy or level of this defect in an amorphous film was compared with a measurement, so those and their trends with composition are unchecked. We found no sound measured energy of a peroxide of In, Ga or Zn. In crystals, the enthalpies of making Li₂O₂, SrO₂ and BaO₂ from their metals' oxides and O₂ were compared with measured ones, at 298 K and with r²SCAN's harmonic modes. HSE06's were too high by 0.29 eV for each added O (a root mean square; 49% of their size), which misses our bar of 0.2 eV, DD-PBE0's by 49%, HISS's by 41% and r²SCAN's by 27%. HSE06's changes between metals were off by 17% of the measured changes, within our bar of 50%. In crystalline β-Ga₂O₃ a spin resonance is put down to a hole that traps itself on one O, though that is disputed. r²SCAN's search found none there, which is a miss. HSE06's direct relaxation was added after that, and so doesn't count, but traps one, with its level 0.14 eV (3% of the gap) over the valence edge. HSE06's gap of amorphous InGaZnO₄ is 21% under measured ones, and DD-PBE0's and HISS's are 8 to 9% over."], "members": [{"member": "cell 1, site 144", "r²SCAN": 3.51, "HSE06": 3.8, "DD-PBE0": 4.73, "HISS": 4.59, "HSE06, relaxed": 3.84}, {"member": "cell 2, site 98", "r²SCAN": 3.16, "HSE06": 3.68, "DD-PBE0": 4.7, "HISS": 4.79, "HSE06, relaxed": 3.73}, {"member": "cell 3, site 100", "r²SCAN": 3.03, "HSE06": 3.43, "DD-PBE0": 4.41, "HISS": 4.46, "HSE06, relaxed": 3.44}, {"member": "cell 4, site 155", "r²SCAN": 2.63, "HSE06": 3.06, "DD-PBE0": 4.07, "HISS": 4.16, "HSE06, relaxed": 3.11}, {"member": "cell 5, site 139", "note": "Its defect led to a lower form of the cell.", "r²SCAN": 2.16, "HSE06": 2.61, "DD-PBE0": 3.56, "HISS": 3.51, "HSE06, relaxed": 2.68}, {"member": "cell 6, site 103", "r²SCAN": 3.35, "HSE06": 3.76, "DD-PBE0": 4.77, "HISS": 4.85, "HSE06, relaxed": 3.81}, {"member": "cell 7, site 154", "r²SCAN": 3.58, "HSE06": 4.08, "DD-PBE0": 5.04, "HISS": 4.97, "HSE06, relaxed": 4.16}, {"member": "cell 8, site 97", "r²SCAN": 3.31, "HSE06": 3.58, "DD-PBE0": 4.55, "HISS": 4.47, "HSE06, relaxed": 3.63}], "agreement": {"margin": 0.05, "all methods": {"on_each_member's_sign": {"agree": 8, "disagree": 0}, "on_each_pair's_order": {"agree": 23, "disagree": 3, "too_close_to_tell": 2}}, "HSE06 against r²SCAN": {"on_each_member's_sign": {"agree": 8, "disagree": 0}, "on_each_pair's_order": {"agree": 25, "disagree": 1, "too_close_to_tell": 2}, "mean_difference": 0.409, "mean_absolute_difference_as_percent_of_the_mean_size": 13.2, "mean_absolute_difference_in_changes_between_members_as_percent_of_their_mean_size": 19.2}, "DD-PBE0 against r²SCAN": {"on_each_member's_sign": {"agree": 8, "disagree": 0}, "on_each_pair's_order": {"agree": 24, "disagree": 1, "too_close_to_tell": 3}, "mean_difference": 1.39, "mean_absolute_difference_as_percent_of_the_mean_size": 44.9, "mean_absolute_difference_in_changes_between_members_as_percent_of_their_mean_size": 22.9}, "HISS against r²SCAN": {"on_each_member's_sign": {"agree": 8, "disagree": 0}, "on_each_pair's_order": {"agree": 23, "disagree": 3, "too_close_to_tell": 2}, "mean_difference": 1.38, "mean_absolute_difference_as_percent_of_the_mean_size": 44.8, "mean_absolute_difference_in_changes_between_members_as_percent_of_their_mean_size": 40.1}, "HSE06, relaxed against r²SCAN": {"on_each_member's_sign": {"agree": 8, "disagree": 0}, "on_each_pair's_order": {"agree": 25, "disagree": 1, "too_close_to_tell": 2}, "mean_difference": 0.459, "mean_absolute_difference_as_percent_of_the_mean_size": 14.8, "mean_absolute_difference_in_changes_between_members_as_percent_of_their_mean_size": 21.8}}}, {"quantity": "the formation energy at charge +1, in eV", "methods_and_checks": ["Plane-wave PAW DFT in our DFT code, in periodic amorphous cells of about 72 metal atoms that a learned potential quenched and r²SCAN relaxed. r²SCAN found the structures, and the hybrids are single points there. DD-PBE0 has 1/ε∞ of exact exchange, and HISS is a double range-separated hybrid. Each site is an O that was chosen for having the largest share of its cell's highest filled level in r²SCAN. \"HSE06, relaxed\" is no single point, but has each structure converged again in HSE06. At each charge DFT relaxed starting structures about the site. Where a first round of those gave a form of the wanted sort, with an even number of electrons, a learned potential proposed more. The lowest form of that sort was taken, which needn't be the lowest in the cell. Where hops were searched, it then settled, step by step, into any lower minimum that it reaches with its charge kept, either over less than 0.2 eV or, if that minimum is no hop away, by a way no higher than its lowest hop. The film wasn't annealed about it. No atom comes or goes, and charge 0 is the perfect film. At +2 two O are bonded, as a peroxide. The first starts lay within about 3.5 Å of the chosen O, and were followed wherever they relaxed to. At +1 one hole is trapped, within 4.2 Å of the chosen O, and may lie on other atoms. A single hole counts as trapped if two atoms have at least 0.45 of its spin in r²SCAN, by Hirshfeld's moments. r²SCAN tends to spread a hole, and to distort the film too little about it. It may find none where a hybrid would, and the hybrids' single points may bind one too weakly. That, or a missed form, would make the correlation energy U too low. So a hole was also relaxed in HSE06 directly, with the metals pushed back from one O near the defect, and the spin set there. It began from r²SCAN's lowest minimum, or from the form with no hole, and r²SCAN's starts may include its result. In \"HSE06, relaxed\", levels and comparisons between sites take the lower of the two forms, unless that hole went over 4.2 Å away. Where it's over 0.1 eV the lower, those comparisons leave out the other methods' values that involve this charge, as a film's means always do. They leave out those values in every method where HSE06's hole didn't stay at the defect, and r²SCAN's lies over 0.2 eV above one that spread or went elsewhere. A formation energy has the Fermi level at the same method's conduction edge and has Kumagai and Oba's correction for a charge's images. A level (q/q′) is the Fermi level at which those charges' lowest forms tie. Unless they say otherwise, levels are counted from the same method's conduction edge in the perfect cell, with its atoms at rest, so a positive one is in the band. The valence edge is that cell's highest filled level, and a level under it means that the holes would rather be in the band. Two charges' forms may lie at different places, and what is calculated from both then includes the energy of that move. A site that has no such form, as one that traps nothing, has no value. At 30 sites of ten such defects in three compositions, r²SCAN's search was repeated with up to twice the starts and other random shakes. Of their 55 forms, 51 kept their energy within 0.05 eV. The other four differed by 0.3 to 0.5 eV (20 to 35% of r²SCAN's mean gap), two each way, so a search can miss a lower form. In cells four times as large, relaxed again in r²SCAN at the lower cutoff and with no new search, 55 formation energies moved by 0.13 eV, and 39 levels by 0.12 (root mean squares; both about 9% of that gap). Those of charged added O, of two holes and of two trapped electrons moved by up to 0.5. One lone hole spread further there. At the same structures, 16 r²SCAN levels differed in VASP by 0.04 eV, and 47 formation energies by 0.08 (root mean squares; 3 and 6% of that gap). From each method's conduction edge, 27 two-electron levels of added O, and of N, F or Cl in an O's place, lay on average 0.60 eV higher in r²SCAN than in the RPA with G₀W₀'s edge, and 0.42 higher in HSE06 (20 and 14% of G₀W₀'s gap). DD-PBE0's and HISS's differed from the RPA's by 2 and 4% of it (root mean squares). No energy or level of this defect in an amorphous film was compared with a measurement, so those and their trends with composition are unchecked. We found no sound measured energy of a peroxide of In, Ga or Zn. In crystals, the enthalpies of making Li₂O₂, SrO₂ and BaO₂ from their metals' oxides and O₂ were compared with measured ones, at 298 K and with r²SCAN's harmonic modes. HSE06's were too high by 0.29 eV for each added O (a root mean square; 49% of their size), which misses our bar of 0.2 eV, DD-PBE0's by 49%, HISS's by 41% and r²SCAN's by 27%. HSE06's changes between metals were off by 17% of the measured changes, within our bar of 50%. In crystalline β-Ga₂O₃ a spin resonance is put down to a hole that traps itself on one O, though that is disputed. r²SCAN's search found none there, which is a miss. HSE06's direct relaxation was added after that, and so doesn't count, but traps one, with its level 0.14 eV (3% of the gap) over the valence edge. HSE06's gap of amorphous InGaZnO₄ is 21% under measured ones, and DD-PBE0's and HISS's are 8 to 9% over."], "members": [{"member": "cell 1, site 144", "HSE06, relaxed": 2.37}, {"member": "cell 2, site 98", "HSE06, relaxed": 2.13}, {"member": "cell 3, site 100", "r²SCAN": 1.52, "HSE06": 1.94, "DD-PBE0": 2.42, "HISS": 2.44, "HSE06, relaxed": 1.95}, {"member": "cell 4, site 155", "HSE06, relaxed": 2.39}, {"member": "cell 5, site 139", "note": "Its defect led to a lower form of the cell.", "r²SCAN": 1.65, "HSE06": 2.13, "DD-PBE0": 2.64, "HISS": 2.73, "HSE06, relaxed": 2.17}, {"member": "cell 6, site 103", "r²SCAN": 1.75, "HSE06": 1.99, "DD-PBE0": 2.46, "HISS": 2.4, "HSE06, relaxed": 2.02}, {"member": "cell 7, site 154", "r²SCAN": 1.51, "HSE06": 2.19, "DD-PBE0": 2.73, "HISS": 2.77, "HSE06, relaxed": 2.06}, {"member": "cell 8, site 97", "r²SCAN": 1.5, "HSE06": 1.86, "DD-PBE0": 2.29, "HISS": 2.13, "HSE06, relaxed": 1.83}], "agreement": {"margin": 0.05, "all methods": {"on_each_member's_sign": {"agree": 5, "disagree": 0}, "on_each_pair's_order": {"agree": 3, "disagree": 3, "too_close_to_tell": 4}}, "r²SCAN against HSE06, relaxed": {"on_each_member's_sign": {"agree": 5, "disagree": 0}, "on_each_pair's_order": {"agree": 5, "disagree": 1, "too_close_to_tell": 4}, "mean_difference": -0.42, "mean_absolute_difference_as_percent_of_the_mean_size": 20.9, "mean_absolute_difference_in_changes_between_members_as_percent_of_their_mean_size": 94.9}, "HSE06 against HSE06, relaxed": {"on_each_member's_sign": {"agree": 5, "disagree": 0}, "on_each_pair's_order": {"agree": 7, "disagree": 1, "too_close_to_tell": 2}, "mean_difference": 0.016, "mean_absolute_difference_as_percent_of_the_mean_size": 2.4, "mean_absolute_difference_in_changes_between_members_as_percent_of_their_mean_size": 50.6}, "DD-PBE0 against HSE06, relaxed": {"on_each_member's_sign": {"agree": 5, "disagree": 0}, "on_each_pair's_order": {"agree": 7, "disagree": 1, "too_close_to_tell": 2}, "mean_difference": 0.502, "mean_absolute_difference_as_percent_of_the_mean_size": 25.0, "mean_absolute_difference_in_changes_between_members_as_percent_of_their_mean_size": 59.5}, "HISS against HSE06, relaxed": {"on_each_member's_sign": {"agree": 5, "disagree": 0}, "on_each_pair's_order": {"agree": 7, "disagree": 0, "too_close_to_tell": 3}, "mean_difference": 0.488, "mean_absolute_difference_as_percent_of_the_mean_size": 24.3, "mean_absolute_difference_in_changes_between_members_as_percent_of_their_mean_size": 126.6}}}]}